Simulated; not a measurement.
{"formula": "Na2BeGe2O6", "space_group": "Fdd2", "property": "relaxed structure and formation energy", "method": {"name": "r²SCAN", "program": "dft", "known_error": "On oxides and halides in our tests, it missed measured formation enthalpies by 0.07 eV per atom and volumes by 1% on average. Its competing phases and elements may have used any of our builds. Put on one zero, their energies agreed within 0.13 meV per atom in nine of ten, but about one magnetic run in fifty ended in another state."}, "notes": ["A learned potential took the relaxation's first steps, and DFT finished it. No distortion of lower symmetry was looked for, except any that an order of spins or orbitals brings, so the crystal may be unstable against one.", "The hull is built from a list of measured and predicted phases of these elements, in the same method. Most of those were relaxed by a learned potential and then loosely by DFT, which in a few left the potential's cell as it was.", "A label such as Na1 counts that element's sites, in the structure's order.", "The formation energy is relative to bcc Na, hcp Be, diamond Ge and O₂ molecules.", "Our list of phases has no other structure of this formula, so none was compared.", "The gap in r²SCAN is typically 20 to 30% too narrow, by our tests."], "structure": {"cell": {"a": 7.108, "b": 21.506, "c": 21.531}, "sites": [["Na", "8a", 0, 0, 0], ["Na", "8a", 0, 0, 0.3669], ["Na", "16b", 0.0108, 0.1721, 0.8849], ["Na", "16b", 0.0141, 0.1578, 0.5231], ["Be", "8a", 0, 0, 0.2248], ["Be", "16b", 0.0149, 0.1688, 0.6811], ["Ge", "8a", 0, 0, 0.513], ["Ge", "8a", 0, 0, 0.8586], ["Ge", "16b", 0.0056, 0.1849, 0.3719], ["Ge", "16b", 0.0122, 0.1488, 0.0307], ["O", "16b", 0.0301, 0.4042, 0.593], ["O", "16b", 0.0299, 0.4351, 0.3082], ["O", "16b", 0.047, 0.4328, 0.9719], ["O", "16b", 0.0475, 0.2648, 0.1497], ["O", "16b", 0.0496, 0.2591, 0.8126], ["O", "16b", 0.0616, 0.2287, 0.4365], ["O", "16b", 0.0667, 0.0551, 0.2731], ["O", "16b", 0.0702, 0.1167, 0.6267], ["O", "16b", 0.0749, 0.1055, 0.9668]], "relaxed_in": "r²SCAN", "before_relaxation": {"source": "a calculated one from the Materials Project", "space_group": "Fdd2", "cell": {"a": 7.109, "b": 21.469, "c": 21.512}, "sites": [["Na", "8a", 0, 0, 0], ["Na", "8a", 0, 0, 0.3665], ["Na", "16b", 0.0124, 0.1722, 0.8842], ["Na", "16b", 0.0152, 0.158, 0.5228], ["Be", "8a", 0, 0, 0.2247], ["Be", "16b", 0.0158, 0.1687, 0.6805], ["Ge", "8a", 0, 0, 0.5125], ["Ge", "8a", 0, 0, 0.8587], ["Ge", "16b", 0.0064, 0.1849, 0.3715], ["Ge", "16b", 0.0135, 0.1487, 0.0303], ["O", "16b", 0.0284, 0.4048, 0.5925], ["O", "16b", 0.028, 0.4348, 0.3081], ["O", "16b", 0.0456, 0.4323, 0.9714], ["O", "16b", 0.0465, 0.2643, 0.1498], ["O", "16b", 0.0492, 0.2586, 0.8122], ["O", "16b", 0.0611, 0.2288, 0.4364], ["O", "16b", 0.0673, 0.0551, 0.2731], ["O", "16b", 0.0707, 0.117, 0.6257], ["O", "16b", 0.0753, 0.1056, 0.966]]}}, "values": {"formation_energy_eV_per_atom": -2.12, "energy_above_hull_meV_per_atom": 0, "cohesive_energy_eV_per_atom": 4.92, "band_gap_eV": 4.27, "gap_is_direct": true, "least_direct_gap_eV": 4.27, "density_g_per_cm3": 3.59, "volume_Å3_per_atom": 12.47, "magnetic_order": "none", "dimensions_of_bonding": 3, "is_polar": true, "nearest_neighbours_Å": {"Be–O": 1.63, "Ge–O": 1.72, "Na–O": 2.25}, "neighbours": {"Na1": "8 O at 2.44 to 2.88 Å", "Na2": "6 O (2 at 2.25, 2 at 2.39 and 2 at 2.70 Å) [2 more O at 3.15 Å]", "Na3": "6 O (5 at 2.29 to 2.46 and 1 at 2.85 Å) and 1 Be at 2.84 Å [1 more O at 3.31 Å]", "Na4": "5 O at 2.28 to 2.43 Å", "Be1 and Be2": "4 O at 1.63 to 1.67 Å [BeO₄ tetrahedron, angles 102 to 119°]", "Ge1, Ge2, Ge3 and Ge4": "4 O at 1.72 to 1.80 Å [GeO₄ tetrahedron, angles 100 to 119°]", "O1 and O2": "2 Ge at 1.77 to 1.79 Å (130° apart) and 2 Na (1 at 2.29 to 2.30 and 1 at 2.85 to 2.88 Å)", "O3 and O4": "1 Be at 1.63 to 1.64 Å, 1 Ge at 1.72 to 1.73 Å and 2 Na (1 at 2.25 to 2.28 and 1 at 2.62 to 2.70 Å)", "O5": "2 Ge at 1.79 and 1.80 Å (132° apart) and 2 Na at 2.45 and 2.53 Å", "O6, O7, O8 and O9": "1 Be at 1.64 to 1.67 Å, 1 Ge at 1.72 to 1.73 Å and 2 Na at 2.29 to 2.46 Å"}, "shortest_distances_of_other_pairs_Å": {"Na–Be": 2.79, "Be–Ge": 2.99, "Na–Ge": 3.04, "Ge–Ge": 3.23, "Na–Na": 3.29}, "lowest_mixture_of_other_formulas": [{"formula": "Na2BeGeO4", "space_group": "P2_1/c", "share_of_atoms": 0.519, "formation_energy_eV_per_atom": -2.212, "structure_is_from": "the Materials Project"}, {"formula": "Na4Ge9O20", "space_group": "I4_1/a", "share_of_atoms": 0.429, "formation_energy_eV_per_atom": -1.894, "structure_is_from": "the Materials Project"}, {"formula": "BeO", "space_group": "P6_3mc", "share_of_atoms": 0.052, "formation_energy_eV_per_atom": -2.978, "structure_is_from": "the Materials Project"}], "energy_above_that_mixture_meV_per_atom": -5}, "notes_on_the_results": {"notes": ["Through its 5 to 8 O, each Na shares edges with 0 to 2 Na, 1 to 3 Be and 0 to 5 Ge, and corners with 2 to 6 Na, 0 to 2 Be and 2 to 6 Ge. Through its 4 O, each Be shares edges with 3 Na, and corners with 2 Na and 4 Ge. Through their 4 O, Ge1 and Ge2 each share an edge with 1 Na, and corners with 6 Na, 2 Be and 2 Ge (Ge–O–Ge 130 to 132°). Through their 4 O, Ge3 and Ge4 each share edges with 2 Na, and corners with 4 Na, 2 Be and 2 Ge (Ge–O–Ge 130 to 132°).", "The relaxed crystal is itself among the listed phases, one from the Materials Project, and the Materials Project or the COD lists a sample in its space group.", "No moments survive from a start with parallel spins.", "The band gap is direct, at Γ."]}, "run_times": {"relaxation_and_ground_state": ["The learned potential PET-MAD, first guess at the structure, which DFT may not use (66 atoms): 27 s on 4 vCPUs (Intel Xeon).", "r²SCAN single point, 2 runs (66 atoms): 22 s (48 k-points) and 31 s (24 k-points, spin-polarised) on 16 vCPUs (AMD EPYC).", "r²SCAN relaxation (66 atoms, 24 k-points, 4 steps): 28 s on 16 vCPUs (AMD EPYC).", "r²SCAN single point with band energies, 2 runs (66 atoms, 24 k-points): 33 s (bands at 4 k-points) and 53 s (bands at 43 k-points) on 16 vCPUs.", "Together these used 46 vCPU-minutes."]}}